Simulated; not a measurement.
{"formula": "MgCo2IrC", "space_group": "P4/mmm", "property": "magnetocrystalline anisotropy and orbital moments", "method": {"name": "r²SCAN with spin–orbit coupling, in the projected form, by second variation, summed by tetrahedra, without the spins' canting", "program": "dft", "known_error": "On 20 ferromagnetic metals in our tests, given their measured structures and orders, it had the measured easy direction for 16 and the anisotropy constant within a factor of two for 10, but another order can reverse its sign. r²SCAN has no unique form for spins that can tilt. On 60 random magnets with small cells, in the DFT code but with smearing, older PAW data and coarser k-meshes, the spin–orbit part in its multicollinear form, which we trust less, differed from the projected form's by a median of 21%, and had the other sign for 6."}, "notes": ["With so heavy an element, second variation can be a third off a self-consistent result.", "The anisotropy is for 0 K, and includes the dipolar energy. We haven't tested the orbital moments against measurements.", "The remaining notes are on the crystal's structure and ground state.", "r²SCAN puts the magnetic metals Cr, Fe and Co too low in energy beside many of their compounds, so one that has been made can seem unstable, most of all where that element is among its competing phases.", "r²SCAN can give a metal moments that are too large, or that the real one lacks, and can choose the wrong order."], "values": {"anisotropy_constant_MJ_per_m3": -2.22, "anisotropy_energy_meV_per_magnetic_atom": -0.41, "easy_plane_at_right_angles_to": "c", "direction_is_clear_of_the_k_point_error": true, "orbital_moments_μB": {"spins along c": {"Co": 0.009, "C": 0.006}, "spins along a": {"Co": 0.032, "C": -0.001}}}, "structure": {"cell": {"a": 3.854, "c": 3.993}, "sites": [["Mg", "1a", 0, 0, 0], ["Co", "2e", 0, 0.5, 0.5], ["Ir", "1c", 0.5, 0.5, 0], ["C", "1d", 0.5, 0.5, 0.5]], "relaxed_in": "r²SCAN", "starting_structure": "a calculated one from the Alexandria database"}, "ground_state": {"method": "r²SCAN", "program": "dft", "energy_above_hull_meV_per_atom": 107, "magnetic_order": "antiferromagnetic"}, "notes_on_the_results": {"notes": ["In the calculated order, spins are parallel out to 3.85 Å, and opposed in all of the Co–Co pairs at 3.99 Å and in all at 4.83 Å. The real crystal's pattern can be another.", "Spin–orbit coupling is added to the collinear state by second variation. In r²SCAN the spin moments within atomic spheres are Co ±1.42 μB.", "The spins lie in the plane at right angles to c. Along c they cost 0.41 meV per magnetic atom more, so K = −2.22 MJ/m³, to within about 0.07 from the k-points and how they are summed.", "In meV per magnetic atom, the energy along a less that along c is made of −0.350 from spin–orbit coupling in second variation with smearing, −0.026 from removing the smearing and −0.035 from the dipolar fields between the atoms (without a sample's shape). Half the change in each element's spin–orbit energy is Mg −0.001, Co −0.386, Ir +0.107, C +0.000. That splits what two elements cause together equally between them, and would add up to the first part if second order were exact.", "Orbital moments are means over a site's atoms, projected on orthogonalised (Löwdin) atomic orbitals, in second variation, and positive where parallel to the atom's spin.", "The dipolar part is summed over the spin density of the run without spin–orbit coupling. It leaves out each atom's field on itself, taking an atom to be all the points that lie nearest to it. With touching spheres as the atoms, it would be −0.031 meV per magnetic atom, in place of −0.035.", "In its projected form, r²SCAN sees the spin density only along the direction that is being tested, so a tilt of the spins away from that direction has no exchange field. Symmetry lets the spins cant when they lie along some of these directions. The projected form leaves out the energy of that canting, which can exceed the whole anisotropy, and reverse its sign.", "The finest k-mesh has 3,456 points. The directions' energies are summed on it by tetrahedra, which have no smearing but converge more slowly with the k-mesh. The density, the spin and orbital moments and the elements' shares have a Gaussian smearing of 0.1 eV. The PAW data and the cutoff, of 627 eV, are the defaults of the DFT code."]}, "run_times": {"this_property": ["r²SCAN single point (10 atoms, 432 k-points, spin-polarised): 47 s on 4 vCPUs (Intel Xeon).", "NumPy and SciPy, dipolar sum over the spin density: 8 s on 4 vCPUs (Intel Xeon).", "r²SCAN single point with force-theorem magnetic anisotropy, continued from the converged state (10 atoms, 432 k-points, 3,456-point k-mesh for the non-self-consistent bands, spin-polarised): 6.0 min on 4 vCPUs (Intel Xeon).", "Together these used 28 vCPU-minutes."]}}